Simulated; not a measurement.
{"molecule": "MoO2Et", "what": "The cross section and rate for the ionisation of ethyldioxomolybdenum by electrons, with its polarisability, in the gas", "formula": "C2H5MoO2", "ligands": {"Et": "ethyl"}, "about": "Each species is calculated as one molecule in vacuum, in its lowest form found. Molecules are chosen to fill series, and some have never been made.", "note": "MoO2Et has 1 further Mo–H contact at a bonding distance (2.01 Å).", "series": ["The ions of MoO2X, in the gas", "The ions of MoOₙEt, in the gas"], "method": {"structure": "The lowest form found of the neutral, a doublet, from starts that the learned potential OrbMol-v2 proposed. It was relaxed in ωB97X-D3(BJ), in PySCF.", "cross_section": "The binary-encounter-Bethe (BEB) model of Kim and Rudd (Phys. Rev. A 50, 3954), a formula with no fitted constant, on the binding and kinetic energies of Hartree–Fock orbitals from PySCF 2.15.1. Those are in def2-TZVP. The level with the largest share (83%) of the orbital that ωB97X-D3(BJ)'s ion lacks is moved to ωB97M-V's vertical ionisation energy, as is any that lies above that, and the others keep Hartree–Fock's energies, which are often too deep. The rates depend strongly on those levels, so they're rougher than the peak. It's the total over all the ions that a collision gives, but leaves out excitation followed by autoionisation. Orbitals of like energies are listed together. Atoms beyond Ne have that basis uncontracted, and SBKJC core potentials, after Huo and Kim (Chem. Phys. Lett. 319, 576). Ionisation from those cores is left out.", "on_G₀W₀'s_levels": "The same sum, on ωB97X-D3(BJ)'s orbitals in that basis, with their binding energies from PySCF's G₀W₀ (density-fitted, by analytic continuation), and with no level moved. Each estimates a band of the photoelectron spectrum, without spin–orbit coupling, though beyond about 20 eV a real band often breaks up into satellites. Levels that DFT puts deeper than 40 eV only keep DFT's energies, and are marked so. A level's make-up is Löwdin's, in the free atoms' orbitals. Each spin has levels of its own, which only roughly stand for the ion's multiplets.", "dipole_and_polarisability": "ωB97M-V without its VV10 term, in PySCF, with all electrons in x2c-TZVPPall and diffuse functions. The polarisability is the electronic part alone, from the dipole in small static fields."}, "checks_against_measurements": ["On 1 measured peak cross section of a transition metal's compound, BEB on Hartree–Fock's levels is off by 0.30 Å² (2.0%), but that is too few to judge. BEB on G₀W₀'s levels is off by 9.7%.", "The rates, and the cross sections away from the peak, aren't checked.", "On 23 measured first photoelectron bands of transition metals' compounds (mostly closed shells), G₀W₀ is off by a mean of 0.25 eV (2.6%) and at most 0.7 eV, which passes the limit of 5% that was set beforehand. Their deeper levels aren't checked.", "On 16 measured polarisabilities (of hydrides, halides, three metallocenes and OsO4), ωB97M-V is off by a mean of 0.31 Å³ (3.6%), which passes the limit of 6% that was set beforehand, as do its trends. It had no case like this one, so this counts as unchecked."], "vertical_ionisation_energy_eV": {"ωB97M-V": 8.43, "PBE0-D3(BJ)": 8.41, "r²SCAN-D4": 8.28, "B2GP-PLYP-D3(BJ)": 8.05, "CCSD(T)": 8.24}, "Hartree–Fock_orbitals_[binding_eV,kinetic_eV,electrons]": [[10.2, 51.5, 1, "moved to the ionisation energy"], [10.7, 41.7, 1], [11.3, 38.3, 1], [12.0, 62.3, 1], [12.6, 64.2, 1], [13.0, 46.4, 1], [13.2, 61.8, 1], [13.7, 48.2, 1], [13.9, 55.2, 2], [14.3, 50.2, 1], [15.0, 43.0, 1], [15.3, 47.8, 2], [15.5, 48.6, 1], [15.7, 57.4, 2], [16.1, 31.7, 1], [16.5, 32.1, 1], [17.8, 28.1, 2], [18.4, 25.4, 2], [24.1, 33.9, 2], [29.5, 35.9, 2], [32.2, 82.7, 1], [33.0, 82.0, 2], [33.7, 81.7, 1], [51.3, 51.5, 1], [52.5, 49.8, 1], [54.3, 49.7, 4], [84.7, 32.9, 2], [306.9, 435.9, 4], [559.4, 794.6, 4]], "BEB_cross_section_Å²": {"10 eV": 0.115, "12 eV": 0.35, "15 eV": 1.15, "20 eV": 3.45, "30 eV": 7.18, "50 eV": 10.6, "70 eV": 11.6, "100 eV": 11.7, "200 eV": 9.8, "500 eV": 5.99, "1000 eV": 3.69}, "its_peak": {"eV": 86, "Å²": 11.8}, "BEB_rate_coefficient_for_Maxwellian_electrons_m³_per_s": {"kT = 2 eV": {"value": 2.3e-16, "with_the_methods'_highest_and_lowest_ionisation_energies": [2.3e-16, 2.6e-16]}, "kT = 3 eV": {"value": 1.8e-15, "with_the_methods'_highest_and_lowest_ionisation_energies": [1.8e-15, 2e-15]}, "kT = 5 eV": {"value": 1.3e-14, "with_the_methods'_highest_and_lowest_ionisation_energies": [1.3e-14, 1.3e-14]}, "kT = 10 eV": {"value": 7.1e-14, "with_the_methods'_highest_and_lowest_ionisation_energies": [7.1e-14, 7.3e-14]}}, "on_G₀W₀'s_levels": {"G₀W₀_levels_[binding_eV,kinetic_eV,electrons,make-up]": [[8.4, 48.7, 1, "55% Mo 4d, 26% O 2p"], [10.3, 42.6, 2, "48% C 2p, 33% O 2p"], [10.7, 66.0, 2, "98% O 2p"], [11.5, 63.1, 1, "80% O 2p"], [11.9, 60.9, 1, "66% O 2p, 24% Mo 4d"], [12.1, 51.7, 2, "52% O 2p, 32% Mo 4d"], [12.8, 50.0, 2, "51% O 2p, 23% Mo 4d"], [13.3, 58.7, 2, "57% O 2p, 28% Mo 4d"], [13.8, 49.6, 3, "45% O 2p, 20% Mo 4d"], [14.0, 39.9, 1, "33% C 2p, 25% H 1s"], [15.0, 31.9, 2, "64% C 2p, 26% H 1s"], [16.5, 28.6, 2, "56% C 2p, 28% H 1s"], [17.0, 25.7, 2, "64% C 2p, 28% H 1s"], [21.3, 34.8, 2, "38% C 2s, 34% H 1s"], [25.6, 37.0, 2, "58% C 2s, 28% H 1s"], [27.0, 85.3, 2, "83% O 2s"], [27.7, 82.0, 2, "80% O 2s"], [46.5, 50.2, 2, "97% Mo 4p", "DFT's"], [47.6, 49.6, 4, "94% Mo 4p", "DFT's"], [74.1, 33.1, 2, "95% Mo 4s", "DFT's"], [280.8, 435.5, 4, "99% C 1s", "DFT's"], [522.9, 793.9, 4, "100% O 1s", "DFT's"]], "BEB_cross_section_Å²": {"10 eV": 0.123, "12 eV": 0.567, "15 eV": 1.97, "20 eV": 4.9, "30 eV": 9.15, "50 eV": 12.8, "70 eV": 13.9, "100 eV": 13.8, "200 eV": 11.3, "500 eV": 6.85, "1000 eV": 4.2}, "its_peak": {"eV": 82, "Å²": 14.0}, "BEB_rate_coefficient_for_Maxwellian_electrons_m³_per_s": {"kT = 2 eV": 3.5e-16, "kT = 3 eV": 2.8e-15, "kT = 5 eV": 1.8e-14, "kT = 10 eV": 9.3e-14}, "agreement": "Its first level, at 8.39 eV, is within 1% of ωB97M-V's vertical ionisation energy. Its peak is 18% above that on Hartree–Fock's levels, and its rate at kT = 3 eV is 51% above theirs."}, "in_ωB97M-V": {"dipole_moment_D": 5.54, "mean_polarisability_Å³": 10.3}, "atoms_in_ωB97X-D3(BJ)_Å": "Mo 0.000 0.000 0.000; O -0.162 0.971 -1.369; O -1.410 -0.582 0.718; C 2.205 -0.712 0.771; C 1.436 -1.507 -0.259; H 1.638 0.239 1.137; H 2.367 -1.228 1.716; H 3.130 -0.271 0.406; H 1.124 -2.492 0.075; H 1.899 -1.537 -1.241", "run_times": ["ωB97X-D3(BJ) relaxations of a neutral species, with its vibrations, and its single points in four functionals and with spin–orbit coupling, and its ions at that structure, its Hartree–Fock orbitals and its dipole in small fields, in PySCF (10 atoms): 1,105 s on 4 vCPUs (Intel Xeon).", "ωB97X-D3(BJ) single points of a neutral and its cation, with the neutral's Hartree–Fock orbitals and G0W0 levels, in PySCF (10 atoms): 93 s on 4 vCPUs (Intel Xeon)."]}